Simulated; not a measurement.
{"film": "amorphous SiO₂ of ordinary density, built by bond switching", "gas": "CO", "method": "Plane-wave PAW DFT in VASP 6.6.1, at Γ, in fixed periodic cells with one neutral molecule or atom of the gas. The learned potential PET-MAD-S 1.6, with D3, proposed the sites and paths, and chose the optimiser's steps. Any structure here was then relaxed on r²SCAN+rVV10's own forces, with a cutoff of 400 eV and VASP's standard PAW datasets for most non-metals. Those settings also gave the vibrations, and leave multiple bonds such as N₂'s about 1% too long. Energies are single points at those structures, with more accurate datasets and a cutoff of 600 eV, in r²SCAN+rVV10, rev-vdW-DF2, PBE0-D3(BJ) and r²SCAN. The last lacks long-range dispersion, and any of them may prefer another site or path than the first's. Spin is assumed to be absent. Energies have no zero-point or thermal term, unless they say so.", "cells": "The film is modelled by 5 periodic cells, with no surface, which were chosen from 12 for a low energy and a wide gap. Each was built from chosen groups, with no dangling bond, by Wooten, Winer and Weaire's bond switching on our own rough springs, at a chosen 2.2 g/cm³, so its chemistry is assumed, and a deposited film has more defects. The learned potential PET-MAD-S 1.6 then relaxed each, with or without a brief anneal, and kept whichever of 50 or more local disturbances lowered it, and r²SCAN+rVV10 relaxed it to zero stress. This case tried 5 of them, with their atoms relaxed again in VASP.", "check_against_measurements": "This case has no verdict of its own. r²SCAN+rVV10's medians, with zero-point energy, were compared with measurements by marks that were set beforehand. For He, Ne, H₂, O₂, Ar and N₂ in plain, melt-quenched amorphous SiO₂ they're 0.07 eV from silica glass's heats of solution on average, and five bind too strongly. That passes the mark of 0.1 eV, but is 64% of their mean size, so it shows little more than that they're small. SiO₂ of ordinary density that was built by bond switching does the same.", "known_errors": "These are in r²SCAN+rVV10, with percentages of the values' mean size. A case's cells scatter by 0.12 eV (33%) on average, as a standard deviation, so a median of five is itself rough. In cells of 22 films, nearly all of light elements, eight k-points, relaxing at the final settings, or single points in a second code (our DFT code) each moved the value by at most 0.006 eV (under 2%) on average, as did eight copies of the cell with one molecule, in the learned potential. A harder search from another seed found a site more than 0.05 eV lower in 1 of 30 cells, by 0.38 eV (57% of that one).", "film_alone": {"atoms_in_a_cell": {"Si": 36, "O": 72}, "density_g_per_cm3": 2.24, "median_gap_at_Γ_eV": {"r²SCAN+rVV10": 6.28, "rev-vdW-DF2": 5.5, "PBE0-D3(BJ)": 8.31, "r²SCAN": 6.41}}, "definitions": "A cell's energy of solution is that of moving one molecule or atom from the vacuum to the lowest site found in that cell, and is negative where it binds. The gas has to stay whole, with no new covalent bond, though it may bind to a metal's ion, and H₂O, NH₃, HF and H₂ to any cation. The potential relaxed it from dozens of starts in each cell, and r²SCAN+rVV10 from the lowest few of those. A real film also has rare sites that cells so small lack, which could hold the first of a gas more tightly. The gas's vibrations are harmonic, with the film held. One whose force constant is negative or under 0.05 eV/Å² is listed as soft, and is raised to that wherever it's used. The film's strain energy is that of its atoms as they stand, with the gas taken away, minus the relaxed film's. Two of the film's atoms count as bonded up to 0.33 Å beyond their covalent radii's sum, but not a metal to a metal, Si or Ge, nor two cations that only share an edge. A bond is listed as broken or made only if their distance also changes by more than 0.5 Å.", "cells_with_a_value": 5, "free_gas_in_r²SCAN+rVV10": {"bonds_Å": [1.135], "wavenumbers_per_cm": [2190]}, "median_energy_of_solution_eV": {"r²SCAN+rVV10": -0.33, "rev-vdW-DF2": -0.27, "PBE0-D3(BJ)": -0.32, "r²SCAN": -0.08}, "methods_with_dispersion_agree": {"on_the_sign": true, "spread_eV": 0.06, "as_a_percent_of_r²SCAN+rVV10's": 18}, "r²SCAN+rVV10's_median_with_the_gas's_zero-point_energy_eV": -0.29, "by_cell": {"cell 1": {"energy_above_the_free_gas_eV": {"r²SCAN+rVV10": -0.33, "rev-vdW-DF2": -0.31, "PBE0-D3(BJ)": -0.34, "r²SCAN": -0.11}, "r²SCAN+rVV10": {"zero-point_energy_above_the_free_gas's_eV": 0.03, "gas's_wavenumbers_per_cm": ["soft", 60, 80, 100, 150, 2180], "gas's_bonds_Å": [1.136], "nearest_contacts_Å": "C···O 3.13, O···O 3.13, C···O 3.17, C···O 3.19, O···O 3.26, C···O 3.26", "gas's_Bader_charge": -0.01, "from_its_centre_to_the_untouched_film's_nearest_atom_Å": 3.26, "film's_largest_move_Å": "O 0.03", "film's_strain_energy_eV": 0.0, "film's_bonds_changed": "none", "gas's_atoms_from_its_centre_Å": "O 0.23 0.43 -0.05; C -0.30 -0.57 0.07", "film's_atoms_within_4_Å_of_that_centre": "O 2.38 -1.38 1.75; O -1.87 -0.27 -2.67; O -2.12 2.47 -0.44; O 1.33 -2.19 -2.06; O 0.18 -0.84 3.22; O -0.78 2.19 -2.61; O -2.34 -0.05 2.70; Si 1.47 -1.80 3.02; O -1.18 -2.79 -2.47; Si -1.50 3.30 -1.68; Si -1.61 1.10 -3.49"}}, "cell 2": {"energy_above_the_free_gas_eV": {"r²SCAN+rVV10": -0.33, "rev-vdW-DF2": -0.31, "PBE0-D3(BJ)": -0.34, "r²SCAN": -0.11}, "r²SCAN+rVV10": {"zero-point_energy_above_the_free_gas's_eV": 0.02, "gas's_wavenumbers_per_cm": [40, 50, 70, 80, 130, 2180], "gas's_bonds_Å": [1.136], "nearest_contacts_Å": "C···O 3.09, O···O 3.23, O···O 3.25, C···O 3.32, O···O 3.34, O···O 3.34", "gas's_Bader_charge": 0.0, "from_its_centre_to_the_untouched_film's_nearest_atom_Å": 3.27, "film's_largest_move_Å": "O 0.03", "film's_strain_energy_eV": 0.0, "film's_bonds_changed": "none", "gas's_atoms_from_its_centre_Å": "O 0.36 0.07 0.33; C -0.48 -0.09 -0.43", "film's_atoms_within_4_Å_of_that_centre": "O 2.22 -2.08 -1.20; O -2.79 1.51 0.84; O -0.45 -1.86 2.93; O 3.26 0.36 -1.60; O 2.58 2.58 -0.25; O 3.07 1.09 1.78; O -1.18 -2.85 -2.14; O 1.47 -0.06 3.48; O 1.68 2.06 -2.77; O -0.21 -1.01 -3.73; Si 2.90 1.94 -1.70"}}, "cell 3": {"energy_above_the_free_gas_eV": {"r²SCAN+rVV10": -0.33, "rev-vdW-DF2": -0.23, "PBE0-D3(BJ)": -0.29, "r²SCAN": -0.07}, "r²SCAN+rVV10": {"zero-point_energy_above_the_free_gas's_eV": 0.04, "gas's_wavenumbers_per_cm": [70, 90, 140, 150, 160, 2180], "gas's_bonds_Å": [1.136], "nearest_contacts_Å": "C···O 2.89, C···O 2.94, O···O 3.09, C···O 3.11, O···O 3.12, C···O 3.15", "gas's_Bader_charge": -0.01, "from_its_centre_to_the_untouched_film's_nearest_atom_Å": 2.78, "film's_largest_move_Å": "O 0.10", "film's_strain_energy_eV": 0.02, "film's_bonds_changed": "none", "gas's_atoms_from_its_centre_Å": "O 0.32 0.29 0.23; C -0.43 -0.38 -0.30", "film's_atoms_within_4_Å_of_that_centre": "O -2.21 1.63 0.78; O 1.82 -2.28 -0.28; O -1.67 -1.62 2.27; O -0.17 1.14 -3.05; O 3.26 -0.16 -0.63; O 2.07 1.86 -1.89; O 0.80 -1.38 3.06; O 2.58 0.42 2.38; Si 3.23 1.43 -0.85; Si -0.73 -1.09 3.45; O -0.22 3.53 1.08; O -0.39 -3.70 0.13; O 2.98 2.21 0.54; O -3.62 -0.63 0.81; O -0.91 0.51 3.65; Si 3.34 -1.74 -0.45; Si -1.81 3.16 1.14; Si 1.05 -3.66 -0.57; O -0.97 -1.25 -3.51; Si -3.70 0.97 0.88; Si 1.32 1.72 -3.31; Si -3.09 -1.95 1.57"}}, "cell 4": {"energy_above_the_free_gas_eV": {"r²SCAN+rVV10": -0.31, "rev-vdW-DF2": -0.25, "PBE0-D3(BJ)": -0.29, "r²SCAN": -0.06}, "r²SCAN+rVV10": {"zero-point_energy_above_the_free_gas's_eV": 0.03, "gas's_wavenumbers_per_cm": [60, 80, 120, 130, 170, 2170], "gas's_bonds_Å": [1.137], "nearest_contacts_Å": "O···O 2.96, O···O 3.03, C···O 3.09, C···O 3.09, C···O 3.13, O···O 3.14", "gas's_Bader_charge": -0.01, "from_its_centre_to_the_untouched_film's_nearest_atom_Å": 3.03, "film's_largest_move_Å": "O 0.14", "film's_strain_energy_eV": 0.02, "film's_bonds_changed": "none", "gas's_atoms_from_its_centre_Å": "O 0.01 0.05 -0.48; C -0.02 -0.07 0.65", "film's_atoms_within_4_Å_of_that_centre": "O 2.94 0.21 -0.92; O -1.49 2.62 1.04; O -2.42 -0.83 -2.06; O 2.85 -1.03 1.29; O 0.28 -3.31 0.20; O -2.90 1.50 -0.91; O 1.63 2.34 -1.89; O -2.06 -2.49 1.13; O -0.82 3.11 -1.40; O -2.72 -0.16 2.22; Si -2.08 2.82 -0.47; Si 3.33 -1.20 -0.25; O 2.52 -2.44 -0.87; Si -2.16 -1.66 2.52; Si -1.32 -3.53 0.12; O -0.75 -1.80 3.28; Si 2.99 1.47 -1.93; Si -3.57 0.25 -1.68; Si 0.35 3.10 -2.50"}}, "cell 5": {"energy_above_the_free_gas_eV": {"r²SCAN+rVV10": -0.32, "rev-vdW-DF2": -0.27, "PBE0-D3(BJ)": -0.32, "r²SCAN": -0.08}, "r²SCAN+rVV10": {"zero-point_energy_above_the_free_gas's_eV": 0.03, "gas's_wavenumbers_per_cm": [60, 90, 90, 130, 140, 2180], "gas's_bonds_Å": [1.136], "nearest_contacts_Å": "C···O 2.97, C···O 2.99, O···O 3.12, C···O 3.14, O···O 3.17, C···O 3.27", "gas's_Bader_charge": 0.0, "from_its_centre_to_the_untouched_film's_nearest_atom_Å": 3.0, "film's_largest_move_Å": "O 0.04", "film's_strain_energy_eV": 0.01, "film's_bonds_changed": "none", "gas's_atoms_from_its_centre_Å": "O -0.01 0.22 -0.43; C 0.01 -0.30 0.58", "film's_atoms_within_4_Å_of_that_centre": "O -0.89 -2.77 -0.85; O -2.18 1.25 1.85; O 3.14 -0.10 0.38; O 2.56 1.45 -1.72; O 1.47 -2.36 -1.98; O -0.50 3.43 0.34; O -1.93 2.43 -1.65; O 1.94 1.12 2.80; O -3.53 0.81 -0.31; Si -0.01 -2.96 -2.18; Si 3.60 0.36 -1.09; Si -3.61 0.79 1.29; O 1.31 -1.27 3.53; Si -1.54 1.64 3.28"}}}, "run_times": ["r²SCAN+rVV10 relaxation and vibrations of the free gas, in VASP (2 atoms): 667 s on 16 vCPUs (AMD EPYC).", "single points in r²SCAN+rVV10, then rev-vdW-DF2, then r²SCAN, then PBE0-D3(BJ), in VASP, 16 runs (2 to 110 atoms): 187 to 1,899 s each on 16 vCPUs (AMD EPYC, Intel Xeon).", "r²SCAN+rVV10 relaxation of the film alone, in VASP, 7 runs (108 atoms): 242 to 429 s each on 16 vCPUs (AMD EPYC, Intel Xeon).", "the search for sites and paths with the learned potential PET-MAD-S 1.6, 5 runs (110 atoms): 2,405 to 6,378 s each on 16 vCPUs (AMD EPYC).", "r²SCAN+rVV10 relaxation of the gas at a site, in VASP, 18 runs (110 atoms): 203 to 809 s each on 16 vCPUs (AMD EPYC, Intel Xeon).", "r²SCAN+rVV10 search for the saddle at a top, in VASP, 11 runs (110 atoms): 387 to 1,344 s each on 16 vCPUs (AMD EPYC, Intel Xeon).", "r²SCAN+rVV10 relaxations from both sides of the highest top, in VASP, 5 runs (110 atoms): 874 to 1,682 s each on 16 vCPUs (AMD EPYC, Intel Xeon).", "single points in r²SCAN+rVV10, in VASP, 10 runs (108 atoms): 191 to 542 s each on 16 vCPUs (AMD EPYC, Intel Xeon).", "r²SCAN+rVV10 vibrations of the gas in the held film, in VASP, 10 runs (110 atoms): 600 to 1,039 s each on 16 vCPUs (AMD EPYC, Intel Xeon)."]}